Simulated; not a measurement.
{"material": "amorphous SiO₂/largely crystalline HfO₂ with an oxide layer of 50% Ra and 50% Zr", "family": "dipole layers between amorphous silica and largely crystalline hafnia", "design": {"dopant": "Zr", "codopant": "Ra", "share": 50}, "added_cations_1e14_per_cm2": {"Ra": 3.63, "Zr": 3.63}, "method": "Learned potentials made this structure. NEP89 quenched the two films, and PET-MAD relaxed them, and then, with every mass set to 25 u, melted the middle of the stack at 5000 K, held it at 3200 K for 4.5 ps, cooled it to 1400 K in 9 ps and then to 100 K, and relaxed it. r²SCAN at 500 eV (PAW, Γ point, dipole correction) then relaxed it for up to 12 steps, towards 0.12 eV/Å. Atoms tagged 0 stayed where the potentials put them, and those tagged 2 moved as one body. The undoped stacks' and crystalline oxides' values were calculated beforehand in the DFT code, with the same PAW files. A threshold shift is the vacuum step of a blank, which is the same stack with a layer of HfO₂, less this stack's.", "check_against_measurements": "This method missed its check: for six elements, differences between mean shifts were 0.32 V off, where 0.25 was allowed and predicting no change gives 0.44. That supports a large change's direction, and not its size. The other quantities are unchecked. No measured shift was compared for Ra. No measured shift was compared for Zr.", "limits": "There is no silicon channel, gate metal or fixed charge, and the layer was put at the interface by hand. The potentials have no explicit long-range electrostatics. PET-MAD's energies favour large dipoles more than r²SCAN's do, so it probably exaggerates differences between layers. The slab's free faces can set its gap. The melt's height is fixed by an assumed volume for each oxide, which the added thickness mostly repeats.", "note": "This is one small glass. Its step scatters from glass to glass by 0.6 to 1.2 V, depending on the layer, so only the mean of many is a prediction. A state's shares are as the DFT code divides it among the atoms, and another division would give other shares.", "zero_of_the_shifts": "The blank only adds HfO₂ to HfO₂, which should shift nothing, yet its vacuum step lies 0.26 ± 0.05 V from that of the stack with no layer, for an unknown cause. So the zero of these shifts is unsure by about that much, and those from the blank were mostly more negative than the measured ones.", "threshold_shift_of_all_cells_V": {"mean": -0.737, "standard_error": 0.071, "cells": 128, "mean_from_the_stack_with_no_layer": -0.472}, "r2SCAN": {"vacuum_step_hafnia_less_silica_eV": -1.191, "slab_gap_eV": 4.302, "highest_filled_state_shares": {"Si": 0.02, "O": 0.94, "Hf": 0.01, "Zr": 0.01, "Ra": 0.03}, "lowest_empty_state_shares": {"Si": 0.0, "O": 0.44, "Hf": 0.52, "Zr": 0.01, "Ra": 0.03}, "threshold_shift_V": -0.057, "largest_force_left_eV_per_angstrom": 0.11, "dopants": {"Ra": {"effective_coordination_number": 5.54, "oxygen_bond_angstrom": 2.759, "share_of_its_oxygens_on_Si": 0.24, "share_of_its_oxygens_on_Hf": 0.59}, "Zr": {"effective_coordination_number": 5.36, "oxygen_bond_angstrom": 2.081, "share_of_its_oxygens_on_Si": 0.56, "share_of_its_oxygens_on_Hf": 0.28}}, "Si_O_Si_bridges": 43, "oxygens_on_one_Si": 10, "O_O_bonds": 0}, "structure_from_the_learned_potentials": {"cell_angstrom": [10.5, 10.5, 30.0], "elements": "Si O O O O O O Si O Si O O Si O Si Si O O O O O O O Si O Si Si Si O Si O O Si O Si O O O Si Si O O O O O O Si Si O O O O O O Si Si O O O O O Si Si O O O O Si O Si O Si Hf O O Hf O O Hf Hf Hf O O Hf O O Hf O O O O O O Hf Hf O O Hf O O O O O O O O Hf O O Hf O O Hf Hf O O Hf O O O O O O Hf O Hf O O O Hf O O O Hf Hf Hf Hf O O O O O Hf Hf O Zr Zr Ra Zr O O Ra O O O O O O Ra O Ra Zr O O", "tags": "11101010101011101001100101010110001111101001011000011100110100110100000121111222111222112121221211121112111222122122121122212111121221212121222211111111111111111111", "positions_angstrom": [[5.276, 6.731, 14.071], [2.957, 10.406, 11.137], [8.539, 6.9, 12.32], [4.388, 4.452, 6.292], [0.423, 5.707, 12.954], [7.135, 4.186, 6.224], [2.116, 2.04, 12.086], [8.097, 5.47, 6.6], [3.688, 6.434, 13.855], [2.338, 1.19, 6.036], [6.113, 3.745, 10.98], [5.652, 2.505, 7.669], [5.222, 7.618, 9.869], [6.49, 8.299, 10.638], [7.747, 4.805, 14.23], [0.326, 8.301, 8.661], [8.318, 9.31, 12.106], [5.387, 7.601, 8.269], [7.51, 8.94, 7.202], [0.17, 8.677, 13.539], [8.554, 4.461, 12.837], [2.685, 3.723, 8.004], [7.8, 0.941, 7.793], [0.668, 1.745, 11.325], [9.202, 10.196, 5.647], [6.173, 2.175, 11.391], [0.176, 9.542, 5.978], [9.527, 5.616, 12.137], [9.549, 5.746, 5.899], [3.384, 1.429, 11.256], [7.461, 5.947, 10.271], [5.148, 8.707, 6.007], [6.307, 1.23, 8.441], [0.181, 9.492, 7.593], [2.586, 8.879, 10.817], [6.18, 7.766, 13.109], [9.376, 7.727, 9.36], [3.854, 8.387, 10.011], [6.116, 5.068, 10.074], [5.132, 10.328, 6.264], [6.189, 5.281, 13.993], [1.743, 5.409, 6.064], [5.978, 4.854, 8.505], [9.881, 5.417, 10.562], [0.517, 6.892, 7.871], [3.517, 2.072, 9.767], [7.374, 7.999, 11.973], [0.481, 6.482, 6.297], [0.49, 7.967, 5.511], [2.345, 2.781, 5.578], [3.814, 0.568, 5.718], [6.386, 1.322, 10.029], [1.33, 8.742, 9.801], [0.068, 0.242, 11.707], [2.765, 4.144, 6.434], [6.256, 7.944, 6.939], [4.971, 6.126, 10.513], [9.121, 0.204, 13.974], [8.501, 5.274, 8.175], [4.73, 1.764, 12.058], [6.557, 0.323, 5.601], [7.849, 10.387, 6.532], [9.74, 9.768, 12.786], [2.339, 8.073, 12.151], [1.267, 0.123, 5.406], [0.965, 2.12, 9.758], [5.297, 0.058, 7.889], [2.272, 2.344, 8.749], [1.971, 1.234, 7.619], [5.749, 4.013, 7.115], [7.004, 6.656, 6.32], [8.883, 6.154, 9.489], [9.997, 2.326, 24.158], [4.666, 0.831, 20.002], [7.109, 4.139, 20.962], [0.531, 5.853, 20.481], [9.623, 9.407, 18.916], [3.599, 4.075, 24.585], [2.157, 7.574, 23.063], [4.748, 5.823, 24.151], [3.041, 4.241, 19.013], [3.659, 3.793, 17.231], [7.098, 9.386, 18.838], [9.996, 5.826, 24.167], [5.997, 5.824, 22.566], [6.039, 0.573, 24.533], [0.635, 2.356, 20.443], [1.906, 4.15, 20.903], [8.848, 7.577, 24.594], [1.752, 9.167, 18.873], [8.851, 0.582, 24.593], [1.902, 0.485, 20.816], [8.849, 4.074, 24.589], [4.746, 9.321, 24.157], [0.463, 9.379, 20.492], [0.747, 9.319, 22.582], [2.532, 0.623, 16.945], [8.436, 4.156, 19.351], [4.384, 6.03, 18.867], [0.79, 4.077, 24.532], [7.098, 7.658, 20.853], [5.487, 7.298, 15.559], [1.858, 5.945, 18.911], [3.275, 9.322, 22.769], [9.867, 7.59, 20.676], [0.937, 6.968, 15.656], [3.16, 7.601, 19.365], [8.526, 2.327, 22.77], [0.791, 0.576, 24.532], [7.412, 7.576, 23.06], [9.871, 0.687, 20.634], [3.599, 7.574, 24.584], [9.998, 9.325, 24.169], [5.738, 5.902, 20.482], [8.526, 9.328, 22.782], [3.271, 5.824, 22.768], [8.441, 0.617, 19.148], [0.754, 2.325, 22.576], [7.19, 2.409, 19.012], [7.106, 0.537, 20.892], [0.745, 5.829, 22.58], [3.278, 2.323, 22.775], [6.04, 4.081, 24.532], [5.877, 2.331, 20.516], [3.6, 0.572, 24.588], [5.739, 9.381, 20.344], [2.128, 2.356, 19.055], [4.678, 3.938, 20.201], [4.595, 7.647, 20.792], [7.414, 0.577, 23.065], [1.886, 7.586, 20.951], [8.524, 5.827, 22.779], [6.039, 7.57, 24.528], [8.454, 7.651, 19.18], [7.41, 4.077, 23.06], [2.958, 0.389, 18.834], [4.746, 2.324, 24.164], [8.644, 0.789, 17.074], [6.0, 2.33, 22.581], [9.703, 5.866, 18.841], [0.79, 7.576, 24.541], [6.0, 9.32, 22.575], [2.161, 4.074, 23.059], [2.163, 0.573, 23.061], [8.362, 4.312, 17.302], [9.937, 5.929, 16.64], [9.374, 2.708, 16.666], [5.82, 5.047, 16.837], [1.613, 7.089, 13.696], [7.143, 5.877, 19.052], [10.364, 2.152, 15.009], [7.15, 9.245, 15.794], [0.395, 4.145, 16.638], [8.745, 7.61, 17.143], [7.257, 1.819, 12.484], [4.302, 9.198, 18.778], [7.868, 3.298, 14.921], [9.913, 4.092, 20.715], [2.375, 2.9, 15.231], [8.582, 5.856, 15.091], [0.433, 9.676, 16.357], [8.956, 2.184, 13.467], [10.152, 2.761, 11.998], [9.765, 2.44, 18.77]]}, "structure_after_r2SCAN": {"cell_angstrom": [10.5, 10.5, 30.0], "elements": "Si O O O O O O Si O Si O O Si O Si Si O O O O O O O Si O Si Si Si O Si O O Si O Si O O O Si Si O O O O O O Si Si O O O O O O Si Si O O O O O Si Si O O O O Si O Si O Si Hf O O Hf O O Hf Hf Hf O O Hf O O Hf O O O O O O Hf Hf O O Hf O O O O O O O O Hf O O Hf O O Hf Hf O O Hf O O O O O O Hf O Hf O O O Hf O O O Hf Hf Hf Hf O O O O O Hf Hf O Zr Zr Ra Zr O O Ra O O O O O O Ra O Ra Zr O O", "tags": "11101010101011101001100101010110001111101001011000011100110100110100000121111222111222112121221211121112111222122122121122212111121221212121222211111111111111111111", "positions_angstrom": [[5.237, 7.52, 14.081], [2.745, 10.472, 11.389], [8.527, 7.397, 12.167], [4.388, 4.452, 6.292], [0.31, 6.241, 13.114], [7.135, 4.186, 6.224], [2.114, 2.31, 12.032], [8.097, 5.47, 6.6], [3.634, 7.205, 14.08], [2.338, 1.19, 6.036], [5.849, 3.882, 10.96], [5.652, 2.505, 7.669], [5.276, 7.831, 9.856], [6.626, 8.532, 10.447], [7.642, 5.538, 14.3], [0.326, 8.301, 8.661], [8.222, 9.836, 12.141], [5.387, 7.601, 8.269], [7.51, 8.94, 7.202], [0.21, 9.283, 13.344], [8.458, 5.031, 12.931], [2.685, 3.723, 8.004], [7.8, 0.941, 7.793], [0.625, 2.176, 11.309], [9.202, 10.196, 5.647], [6.12, 2.333, 11.377], [0.176, 9.542, 5.978], [9.5, 6.096, 12.177], [9.549, 5.746, 5.899], [3.313, 1.466, 11.305], [7.44, 5.973, 10.275], [5.148, 8.707, 6.007], [6.307, 1.23, 8.441], [0.181, 9.492, 7.593], [2.597, 8.98, 10.782], [6.058, 8.321, 12.891], [9.354, 7.784, 9.306], [4.0, 8.754, 10.053], [6.036, 5.199, 10.063], [5.132, 10.328, 6.264], [6.091, 6.023, 14.1], [1.743, 5.409, 6.064], [5.978, 4.854, 8.505], [9.879, 5.661, 10.653], [0.517, 6.892, 7.871], [3.479, 1.923, 9.747], [7.354, 8.491, 11.9], [0.481, 6.482, 6.297], [0.49, 7.967, 5.511], [2.345, 2.781, 5.578], [3.814, 0.568, 5.718], [6.436, 1.459, 10.027], [1.41, 8.81, 9.692], [-0.081, 0.718, 11.542], [2.765, 4.144, 6.434], [6.256, 7.944, 6.939], [4.976, 6.352, 10.494], [9.217, 0.846, 13.945], [8.501, 5.274, 8.175], [4.73, 1.728, 12.022], [6.557, 0.323, 5.601], [7.849, 10.387, 6.532], [9.667, 10.351, 12.721], [2.278, 7.985, 11.958], [1.267, 0.123, 5.406], [0.944, 2.439, 9.721], [5.297, 0.058, 7.889], [2.272, 2.344, 8.749], [1.971, 1.234, 7.619], [5.749, 4.013, 7.115], [7.004, 6.656, 6.32], [8.849, 6.21, 9.492], [9.819, 3.61, 24.254], [4.522, 2.097, 20.079], [6.967, 5.401, 21.053], [0.373, 7.092, 20.56], [9.476, 10.632, 19.011], [3.421, 5.359, 24.681], [1.979, 8.858, 23.159], [4.57, 7.107, 24.247], [2.896, 5.492, 19.11], [3.485, 4.981, 17.366], [6.943, 10.6, 18.916], [9.817, 7.11, 24.263], [5.819, 7.108, 22.662], [5.861, 1.857, 24.628], [0.461, 3.598, 20.536], [1.742, 5.42, 21.007], [8.67, 8.861, 24.69], [1.611, 10.43, 18.98], [8.673, 1.866, 24.689], [1.733, 1.746, 20.938], [8.67, 5.358, 24.684], [4.568, 10.605, 24.253], [0.313, 10.619, 20.579], [0.569, 10.603, 22.678], [2.482, 1.808, 17.043], [8.288, 5.378, 19.417], [4.242, 7.285, 18.977], [0.612, 5.361, 24.627], [6.954, 8.921, 20.932], [5.57, 8.311, 15.438], [1.713, 7.206, 19.014], [3.097, 10.606, 22.865], [9.709, 8.816, 20.739], [0.773, 7.929, 15.711], [3.02, 8.853, 19.489], [8.348, 3.611, 22.865], [0.613, 1.86, 24.627], [7.234, 8.86, 23.156], [9.713, 1.919, 20.742], [3.421, 8.858, 24.68], [9.82, 10.609, 24.264], [5.602, 7.16, 20.556], [8.347, 10.612, 22.878], [3.093, 7.108, 22.864], [8.292, 1.838, 19.244], [0.576, 3.609, 22.672], [7.011, 3.648, 19.095], [6.947, 1.791, 20.99], [0.567, 7.112, 22.676], [3.1, 3.607, 22.871], [5.862, 5.364, 24.628], [5.72, 3.593, 20.604], [3.422, 1.856, 24.684], [5.601, 10.631, 20.436], [1.957, 3.599, 19.178], [4.529, 5.197, 20.307], [4.447, 8.903, 20.914], [7.235, 1.861, 23.161], [1.724, 8.855, 21.057], [8.346, 7.111, 22.874], [5.861, 8.854, 24.623], [8.327, 8.873, 19.216], [7.232, 5.361, 23.156], [2.812, 1.639, 18.935], [4.568, 3.608, 24.26], [8.466, 1.923, 17.195], [5.822, 3.614, 22.677], [9.564, 7.058, 18.903], [0.611, 8.86, 24.637], [5.822, 10.604, 22.67], [1.983, 5.358, 23.155], [1.984, 1.857, 23.157], [8.207, 5.448, 17.364], [9.729, 7.0, 16.66], [9.207, 3.798, 16.722], [5.688, 6.177, 16.942], [1.49, 7.716, 13.75], [7.008, 7.116, 19.131], [10.197, 2.993, 15.133], [6.806, 10.463, 16.018], [0.212, 5.2, 16.674], [8.62, 8.767, 17.162], [7.24, 2.278, 12.51], [4.166, 10.442, 18.9], [7.724, 4.058, 15.038], [9.749, 5.336, 20.806], [2.226, 3.957, 15.376], [8.502, 6.662, 15.043], [0.284, 10.719, 16.377], [8.899, 2.859, 13.548], [10.188, 3.222, 12.079], [9.581, 3.639, 18.88]]}, "run_times": ["melt and quench of 2 cells with the learned potential PET-MAD, 64 runs (164 atoms): 1,951 to 5,797 s each on 4 vCPUs (AMD EPYC, Intel Xeon).", "r²SCAN relaxation, 128 runs (164 atoms): 260 to 1,866 s each on 16 vCPUs (AMD EPYC, Intel Xeon).", "HSE06 single point, 4 runs (164 atoms): 632 to 1,075 s each on 16 vCPUs (AMD EPYC, Intel Xeon)."]}